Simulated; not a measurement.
{"formula": "Na2Sc2MoO6", "space_group": "C2/m", "property": "magnetic ground state among collinear orders", "method": {"name": "r²SCAN+U (U = 2.7 eV on Mo)", "program": "dft", "known_error": "On oxides and halides with a U in our tests, it told rightly whether a magnet has a net moment or is an antiferromagnet in 158 of 184, missed measured ordered moments by 0.3 μB on average, and gave an order to 10 of 11 that really have none. Its competing phases and elements may have used any of our builds. Put on one zero, their energies agreed within 0.13 meV per atom in nine of ten, but about one magnetic run in fifty ended in another state."}, "notes": ["The moments are spins alone, and a site's is that within a sphere whose radius is about 0.4 of its atom's shortest bond. That holds only a third to three quarters of a 4d or 5d ion's spin.", "A label such as O1 counts that element's sites, in the structure's order.", "The gap in r²SCAN+U may be too narrow, but a U on Mo or W can also open a gap in a crystal that is really a metal."], "caution": "Some of these results are doubtful; see the notes after them.", "structure": {"cell": {"a": 5.478, "b": 9.308, "c": 5.768, "beta": 108.84}, "sites": [["Na", "4g", 0, 0.1659, 0], ["Sc", "4h", 0, 0.3374, 0.5], ["Mo", "2c", 0, 0, 0.5], ["O", "4i", 0.2613, 0, 0.3009], ["O", "8j", 0.2227, 0.1639, 0.693]], "relaxed_in": "r²SCAN+U (U = 2.7 eV on Mo)", "starting_structure": "a calculated one from the Alexandria database"}, "values": {"magnetic_order": "ferromagnetic", "kind_of_order_is_decided_in_this_method": false, "net_moment_μB_per_formula_unit": 2.0, "magnetisation_T": 0.17, "site_moments_μB": {"Mo": 1.13, "O1": 0.05}, "list_of_orders": [{"order": "spins opposed in none of the Mo–Mo pairs at 5.40 Å and all at 5.77 Å", "energy_meV_per_magnetic_atom": -0.3}, {"order": "parallel spins", "energy_meV_per_magnetic_atom": 0}, {"order": "spins opposed in half of the Mo–Mo pairs at 5.40 Å and all at 5.77 Å", "energy_meV_per_magnetic_atom": 1.1}, {"order": "spins opposed in half of the Mo–Mo pairs at 5.40 Å and half at 5.77 Å", "energy_meV_per_magnetic_atom": 1.1}, {"order": "spins opposed in all of the Mo–Mo pairs at 5.40 Å and all at 5.77 Å", "energy_meV_per_magnetic_atom": 1.9}]}, "ground_state": {"method": "r²SCAN+U", "program": "dft", "energy_above_hull_meV_per_atom": 69}, "notes_on_the_results": {"notes": ["By their coarse meshes of k-points, the list's energies can be several meV off.", "The magnetic order is undecided, since the lowest states are too close to rank with confidence. One of them has opposed spins and no net moment, and the values are for another.", "No state is clearly lower than this one, of those found from eight collinear starts. The list's distances and energies, per Mo, are from rougher runs with fewer k-points, on the structure relaxed from parallel spins. With the full k-points, and relaxed only where that promised a gain, the best other state lies 0.3 meV per Mo lower. That is so slight that parallel spins are shown by convention. The gap depends on the order: in r²SCAN+U and on the same k-points, another state, with opposed spins and no net moment, has a gap that is 0.16 eV wider. In the rougher runs, an opposed order at +1.1 meV per Mo has a gap in r²SCAN+U that is 0.28 eV wider than parallel spins'. The list leaves out further states, from +1.2 up.", "The electrons with a U may settle in several states, and this is the lowest that a search found in this cell."]}}